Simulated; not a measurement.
{"formula": "Sc5CoAl4", "space_group": "P4/mmm", "property": "relaxed structure and formation energy", "method": {"name": "r²SCAN", "program": "dft", "known_error": "On magnetic metals in our tests, it missed measured formation enthalpies by 0.08 eV per atom and volumes by 2% on average. Its competing phases and elements may have used any of our builds. Put on one zero, their energies agreed within 0.13 meV per atom in nine of ten, but about one magnetic run in fifty ended in another state."}, "notes": ["A learned potential took the relaxation's first steps, and DFT finished it. No distortion of lower symmetry was looked for, except any that an order of spins or orbitals brings, so the crystal may be unstable against one.", "The hull is built from a list of measured and predicted phases of these elements, in the same method. Most of those were relaxed by a learned potential and then loosely by DFT, which in a few left the potential's cell as it was.", "In our tests the cohesive energies of 22 transition metals missed by 0.4 eV per atom on average, and a compound carries its elements' errors in proportion.", "The states at the Fermi level are averaged over about 0.1 eV.", "A label such as Sc1 counts that element's sites, in the structure's order.", "The formation energy is relative to hcp Sc (ferromagnetic in r²SCAN, unlike the real metal; the moments lower that metal by about 40 meV per Sc atom), ferromagnetic fcc Co (lower in r²SCAN than its usual form) and fcc Al.", "Our list of phases has no other structure of this formula, so none was compared.", "r²SCAN puts the magnetic metals Cr, Fe and Co too low in energy beside many of their compounds, so one that has been made can seem unstable, most of all where that element is among its competing phases. In our tests, the formation energies of CoSb, Co₂P, Zr₂Co, HfCo₂, FeGe, FeSi and Cr₃Si lay about 0.1 to 0.2 eV per atom above measured ones, but those of Pt's alloys with Cr or Fe (CrPt₃, FePt, FePt₃ and Fe₃Pt) lay about as far below.", "r²SCAN can give a metal moments that are too large, or that the real one lacks, and can choose the wrong order."], "structure": {"cell": {"a": 3.279, "c": 17.245}, "sites": [["Sc", "1a", 0, 0, 0], ["Sc", "2g", 0, 0, 0.207], ["Sc", "2g", 0, 0, 0.4135], ["Co", "1d", 0.5, 0.5, 0.5], ["Al", "2h", 0.5, 0.5, 0.1036], ["Al", "2h", 0.5, 0.5, 0.3103]], "relaxed_in": "r²SCAN", "before_relaxation": {"source": "a calculated one from the Alexandria database", "space_group": "P4/mmm", "cell": {"a": 3.246, "c": 17.53}, "sites": [["Sc", "1a", 0, 0, 0], ["Sc", "2g", 0, 0, 0.2087], ["Sc", "2g", 0, 0, 0.4158], ["Co", "1d", 0.5, 0.5, 0.5], ["Al", "2h", 0.5, 0.5, 0.1045], ["Al", "2h", 0.5, 0.5, 0.312]]}}, "values": {"formation_energy_eV_per_atom": -0.458, "energy_above_hull_meV_per_atom": 3, "cohesive_energy_eV_per_atom": 4.38, "band_gap_eV": 0.0, "states_at_fermi_level_per_eV_per_atom": 0.37, "unenhanced_sommerfeld_coefficient_mJ_per_K2_per_mol_of_atoms": 0.87, "density_g_per_cm3": 3.51, "volume_Å3_per_atom": 18.54, "magnetic_order": "ferromagnetic", "kind_of_order_is_decided_in_this_method": true, "net_moment_μB_per_formula_unit": 0.63, "dimensions_of_bonding": 3, "is_polar": false, "nearest_neighbours_Å": {"Sc–Co": 2.76, "Sc–Al": 2.92}, "neighbours": {"Sc1": "8 Al at 2.93 Å and 6 Sc (4 at 3.28 and 2 at 3.57 Å)", "Sc2": "8 Al (4 at 2.92 and 4 at 2.93 Å) and 6 Sc (4 at 3.28, 1 at 3.56 and 1 at 3.57 Å)", "Sc3": "4 Co at 2.76 Å, 4 Al at 2.92 Å and 6 Sc (1 at 2.98, 4 at 3.28 and 1 at 3.56 Å)", "Co": "8 Sc at 2.76 Å, 2 Al at 3.27 Å and 4 Co at 3.28 Å", "Al1": "8 Sc at 2.93 Å and 4 Al at 3.28 Å", "Al2": "8 Sc at 2.92 Å, 1 Co at 3.27 Å and 4 Al at 3.28 Å"}, "lowest_mixture_of_other_formulas": [{"formula": "ScAl", "space_group": "Pbam", "share_of_atoms": 0.6, "formation_energy_eV_per_atom": -0.479, "structure_is_from": "OQMD"}, {"formula": "Sc2CoAl", "space_group": "P4/mmm", "share_of_atoms": 0.4, "formation_energy_eV_per_atom": -0.435, "structure_is_from": "Alexandria"}], "energy_above_that_mixture_meV_per_atom": 3}, "notes_on_the_results": {"notes": ["The relaxed crystal is itself among the listed phases, one from Alexandria."]}, "run_times": {"relaxation_and_ground_state": ["The learned potential PET-OMat, first guess at the structure, which DFT may not use (10 atoms): 10 s on 4 vCPUs (Intel Xeon).", "r²SCAN single point, 7 runs: from 7 s (10 atoms, 162 k-points, light settings) to 29 s (20 atoms, 81 k-points, spin-polarised, light settings) on 4 vCPUs (AMD EPYC), summing to 96 s.", "r²SCAN single point, 8 runs (spin-polarised): from 10 s (20 atoms, 98 k-points, light settings) to 41 s (40 atoms, 64 k-points, light settings) on 16 vCPUs (AMD EPYC), summing to 2.5 min.", "r²SCAN relaxation, 2 runs (10 atoms, spin-polarised): 19 s (484 k-points, 5 steps) and 26 s (196 k-points, 9 steps) on 16 vCPUs (AMD EPYC).", "r²SCAN single point with band energies (10 atoms, 484 k-points, bands at 141 k-points, spin-polarised): 14 s on 16 vCPUs (AMD EPYC).", "Together these used 63 vCPU-minutes."]}}